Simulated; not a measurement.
{"formula": "K5SnAs3", "space_group": "P2_1/c", "property": "orbital make-up of the electronic states", "method": {"name": "r²SCAN+rVV10, with Löwdin's projections of the states", "program": "our DFT code", "known_error": "In our tests on 61 crystals, our DFT code and VASP agreed within 0.05 eV on a centre and 1 point on a share nine times in ten, but another choice of orbitals often changes a share by 10 to 60% of itself, and typically moves a centre by 0.1 eV, or by 0.3 for an early metal's d and 0.7 for a metal's p."}, "notes": ["Our DFT code projects the states on free atoms' orbitals, made orthogonal by Löwdin's method, and our own script averages over energy, so counts and shares are approximate.", "A shell's centre is the mean energy of the middle 80% of its filled states, over all its element's atoms, and its marks are the means around their 10% and 90% points. Its count includes its share of the bonds, so a formally empty shell has one too.", "Energies are from the valence-band top, and states are counted down to −17 eV. A shell may have gaps between its marks, so its centre is a mean and needn't be a level. Weight in a distant band can pull a mark far out, and the centre too.", "The shares of the highest filled and the lowest empty state are means over any states that are degenerate with them. Those within 0.3 eV can differ, since a flatter band nearby can outweigh that state.", "These states are calculated without spin–orbit coupling, which would split Sn 5p."], "caution": "Some of these results are doubtful; see the notes after them.", "values": {"filled_shells": {"K 3p": {"electrons_per_atom": 6.0, "centre_eV": -14.48, "lower_mark_eV": -14.7, "upper_mark_eV": -14.3}, "Sn 5s": {"electrons_per_atom": 1.3, "centre_eV": -7.29, "lower_mark_eV": -11.0, "upper_mark_eV": -5.4}, "Sn 5p": {"electrons_per_atom": 2.4, "centre_eV": null, "lower_mark_eV": null, "upper_mark_eV": -1.6}, "As 4s": {"electrons_per_atom": 1.7, "centre_eV": -9.3, "lower_mark_eV": -10.5, "upper_mark_eV": -6.1}, "As 4p": {"electrons_per_atom": 4.4, "centre_eV": -0.99, "lower_mark_eV": -3.4, "upper_mark_eV": -0.2}}, "shares_within_0.3_eV_of_the_valence_band_top_percent": {"As 4p": 93, "the rest": 6}, "shares_within_0.3_eV_of_the_conduction_band_bottom_percent": {"As 4p": 28, "As 4s": 19, "Sn 5s": 8, "Sn 5p": 1, "the rest": 45}, "shares_of_the_highest_filled_state_percent": {"As 4p": 96, "the rest": 4}, "shares_of_the_lowest_empty_state_percent": {"As 4s": 23, "As 4p": 18, "Sn 5s": 6, "the rest": 53}}, "structure": {"cell": {"a": 9.202, "b": 8.192, "c": 17.691, "beta": 121.12}, "sites": [["K", "4e", 0.0021, 0.1779, 0.4211], ["K", "4e", 0.0646, 0.5065, 0.7598], ["K", "4e", 0.2843, 0.0024, 0.0914], ["K", "4e", 0.3192, 0.1675, 0.741], ["K", "4e", 0.4112, 0.5156, 0.076], ["Sn", "4e", 0.3377, 0.6403, 0.4135], ["As", "4e", 0.0769, 0.744, 0.92], ["As", "4e", 0.3484, 0.7288, 0.2735], ["As", "4e", 0.3582, 0.1891, 0.9359]], "relaxed_in": "r²SCAN+rVV10", "starting_structure": "a measured one from the Crystallography Open Database"}, "ground_state": {"method": "r²SCAN+rVV10", "program": "our DFT code", "energy_above_hull_meV_per_atom": 0, "magnetic_order": "none"}, "notes_on_the_results": {"notes": ["Part of Sn 5p lies far down, among the s bands, which pull its lower mark down to −9.6 eV, and can pull its centre too, which comes out at −3.63 eV, so neither is given as a value.", "The highest energy at which K 3p holds most of the states is −14.22 eV, and the next band begins 3.15 eV above that.", "The rest of the states lies in shells that aren't named, such as most elements' outer s, or in no orbital, as between the atoms. At the conduction-band bottom it is so large that the named shells are a poor description. Most metals' empty p shells aren't projected on, so their neighbours' counts and shares take in part of that weight.", "The remaining notes are on the crystal's structure and ground state.", "At its size, the gap in r²SCAN+rVV10 is typically 20 to 40% too narrow, by our tests, and can be under half the real one."]}, "run_times": {"this_property": ["Our DFT code, r²SCAN+rVV10 single point with density of states (36 atoms, 3×3×3 k-mesh, 168-point k-mesh for the density of states): 4.2 min on 16 vCPUs (AMD EPYC)."]}}